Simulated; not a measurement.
{"formula": "Bi2Sn6Se9", "space_group": "Cmcm", "property": "refractive index and optical absorption", "method": {"name": "r²SCAN+rVV10 by independent particles, moved to HSE06's gap, without excitons, local fields, phonons or spin–orbit coupling", "program": "dft", "known_error": "In our test on PbTe, whose gap spin–orbit coupling nearly closes, this method falsely made it a solar cell of 28% efficiency."}, "notes": ["Coordinates of k are in the reciprocal axes of the conventional cell.", "The remaining notes are on the crystal's structure and ground state.", "Without spin–orbit coupling, the gap in r²SCAN+rVV10 of a compound of Pb, Bi or Po can be far wider than the real one, as it is in PbTe and Bi₂Te₃.", "With spin–orbit coupling a gap in r²SCAN+rVV10 is usually too narrow, so it needn't be nearer the real one than the gap without."], "caution": "Some of these results are doubtful; see the notes after them.", "structure": {"cell": {"a": 4.186, "b": 13.859, "c": 32.403}, "sites": [["Bi", "8f", 0, 0.4548, 0.117], ["Sn", "4a", 0, 0, 0], ["Sn", "4c", 0, 0.9168, 0.25], ["Sn", "8f", 0, 0.1755, 0.1745], ["Sn", "8f", 0, 0.2679, 0.5586], ["Se", "4c", 0, 0.276, 0.25], ["Se", "8f", 0, 0.0883, 0.0844], ["Se", "8f", 0, 0.1815, 0.641], ["Se", "8f", 0, 0.3628, 0.0291], ["Se", "8f", 0, 0.46, 0.6954]], "relaxed_in": "r²SCAN+rVV10", "starting_structure": "a calculated one from the Open Quantum Materials Database"}, "values": {"refractive_index_at_long_wavelengths": 5.25, "electronic_permittivity": 27.5, "refractive_index_at_589_nm": 4.42, "refractive_index_at_589_nm_by_polarisation": {"along a": 4.55, "along b": 4.08, "along c": 4.89}, "birefringence_at_long_wavelengths": 1.015, "birefringence_at_589_nm": 0.811, "abbe_number": null, "onset_of_direct_absorption_at_1_per_μm_eV": 0.45, "onset_above_band_gap_eV": 0.1, "onset_of_direct_absorption_at_10_per_μm_eV": 1.16, "direct_absorption_at_589_nm_per_μm": 79, "efficiency_of_an_ideal_solar_cell_0.5_μm_thick_by_direct_absorption_percent": 6.8}, "ground_state": {"method": "r²SCAN+rVV10", "program": "dft", "energy_above_hull_meV_per_atom": 34, "magnetic_order": "none"}, "notes_on_the_results": {"notes": ["Spin–orbit coupling takes much of r²SCAN's gap, so this spectrum, which lacks it, may be far from the real one.", "Every transition is moved up by 0.14 eV, which makes the least direct gap 0.35 eV, as in HSE06. That is also its band gap.", "The transition across r²SCAN+rVV10's least direct gap, at the zone-boundary point k = (0, 1, 0), is weak: its Kane energy 2|p|²/m is 0.98 eV, as a mean over polarisations (0.00 along a, 2.7 along b and 0.28 along c). That is summed over the 2 transitions within about 0.03 eV of the lowest. The first transition at that point whose mean Kane energy is 1 eV or more lies 0.80 eV higher.", "Some polarisation reaches 1 per μm at 0.39 eV, and at 0.75 eV all of them do, a spread of 0.36 eV. By axis, it is first reached at 0.59 eV along a, 0.39 eV along b and 0.75 eV along c. In between, the strongest absorption falls back to 1.3 per μm, at 0.62 eV.", "Up to 7 eV, the mean ε₂, smoothed, has a peak of 35 at 1.9 eV.", "Light of 589 nm lies above the direct gap, so the index there is the real part of a complex one, which we haven't tested and which can change fast with the wavelength. The mean index doesn't rise from 656 nm to 486, where it is 5.31 and 3.60, so it has no Abbe number.", "Sunlight (AM1.5G) offers 67.8 mA/cm² above the band gap of 0.35 eV, of which a film 500 nm thick on a mirror, with no reflection at its front, absorbs 63.9. With only the radiative loss of a perfect absorber with that gap, a film's efficiency would be 6.8%.", "With Bi, spin–orbit coupling could lower the edge by anything from almost nothing to about 1.2 eV, depending on which states form it. If p, d or f levels of Bi form a band edge, spin–orbit coupling mixes them, which can brighten a weak or forbidden transition, though not one that parity forbids, and can shrink the spread between polarisations.", "The onsets share the error of HSE06's gap. In our tests on 27 semiconductors to which it gave under 1 eV, HSE06 missed the measured gap by 0.2 eV on average."]}, "run_times": {"this_property": ["HSE06 single point with band energies, 3 runs (34 atoms, 12 k-points): from 5.3 min (bands at 3 k-points) to 10 min (bands at 5 k-points) on 32 vCPUs, summing to 22 min.", "r²SCAN+rVV10 single point with independent-particle optics, 2 runs (34 atoms, 40 k-points): 42 s (1 k-point for the optics, 43 empty bands) and 97 min (167 empty bands) on 16 vCPUs (AMD EPYC).", "Together these used 38 vCPU-hours."]}}